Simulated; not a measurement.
{"formula": "ZrFeIr", "space_group": "Imma", "property": "electric field gradients and quadrupole couplings", "method": {"name": "r²SCAN", "program": "dft", "known_error": "These runs use the DFT code's usual PAW data, as the ground state did."}, "notes": ["The gradients are for atoms at rest. Vzz is the tensor's principal value of largest size. A coupling is the size of eQVzz/h, for the isotope's tabulated quadrupole moment Q (Stone, IAEA, INDC(NDS)-0833, 2021).", "Spin–orbit coupling is left out, which can move the gradients at and beside Ir. In our tests it moved some heavy elements' by next to nothing, and Bi's in Bi₂Se₃ by over half.", "The remaining notes are on the crystal's structure and ground state.", "r²SCAN puts the magnetic metals Cr, Fe and Co too low in energy beside many of their compounds, so one that has been made can seem unstable, most of all where that element is among its competing phases.", "r²SCAN can give a metal moments that are too large, or that the real one lacks, and can choose the wrong order."], "caution": "Some of these results are doubtful; see the notes after them.", "structure": {"cell": {"a": 4.912, "b": 5.39, "c": 7.196}, "sites": [["Zr", "4e", 0, 0.25, 0.622], ["Fe", "4c", 0.25, 0.25, 0.25], ["Ir", "4a", 0, 0, 0]], "relaxed_in": "r²SCAN", "starting_structure": "a calculated one from the Open Quantum Materials Database"}, "values": {"sites": {"Zr": {"Vzz_1e21_V_per_m2": 0.63, "asymmetry": 0.81, "isotope": "91Zr", "quadrupole_coupling_size_MHz": 2.67, "highest_NQR_line_MHz": 0.728}, "Fe": {"Vzz_1e21_V_per_m2": -4.92, "asymmetry": 0.32}, "Ir": {"Vzz_1e21_V_per_m2": -21.2, "asymmetry": 0.23, "isotope": "191Ir", "quadrupole_coupling_size_MHz": 417, "highest_NQR_line_MHz": 211}}}, "ground_state": {"method": "r²SCAN", "program": "dft", "energy_above_hull_meV_per_atom": 22, "magnetic_order": "antiferromagnetic"}, "notes_on_the_results": {"notes": ["By Löwdin's projections in the DFT code, Ir's d orbitals hold 7.99 electrons, and dxy + dx²−y² − (dxz + dyz)/2 − dz² is +0.08, with z along the axis of Vzz. These counts move charge from anions to cations, so they compare only between sites with like neighbours, and to about 0.03 electron. A positive imbalance makes Vzz more positive, but uneven p orbitals, which aren't counted, often outweigh it.", "The gradient at Ir is less sure than the known error says.", "At Zr and Fe, a coarser mesh of k-points may change the gradient by up to a quarter, or by 0.04 × 10²¹ V/m² where it is small.", "The gradients are those of the magnetic state, whose order, uneven filling of the orbitals or slight distortion can give a site a gradient or an asymmetry that the structure's symmetry forbids. Where it makes a site's atoms differ, the largest is given. Vzz runs from −21.2 to −17.8 at Ir. An NQR line leaves out the hyperfine field of that order, which would split it.", "Where the asymmetry is near 1, Vzz's sign and axis say little.", "The remaining notes are on the crystal's structure and ground state.", "In its magnetic order, a distortion strains the crystal by up to 0.3%, which is averaged out in the structure that is given."]}, "run_times": {"this_property": ["r²SCAN single point with electric field gradients (12 atoms, 980 k-points, spin-polarised): 3.3 min on 16 vCPUs (Intel Xeon).", "r²SCAN single point with electric field gradients on a coarser k-mesh as a check (12 atoms, 500 k-points, spin-polarised): 2.0 min on 16 vCPUs (Intel Xeon).", "r²SCAN single point (12 atoms, 500 k-points, spin-polarised): 48 s on 16 vCPUs (AMD EPYC).", "Together these used 99 vCPU-minutes."]}}